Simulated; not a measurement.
{"formula": "NaCa2VF8", "space_group": "Cmmm", "property": "magnetic ordering temperature, exchange couplings and magnons", "method": {"name": "r²SCAN+U (U = 1 eV on V) fit to collinear orders' energies, with a classical Monte Carlo", "program": "The DFT code and UppASD 6.0.2", "known_error": "On oxides and fluorides with a U it was mostly too low, and came within a quarter of the measured ordering temperature for 7 of 9 in our first test but only 1 of 11 in a second, where it gave 0.1 to 2 times the measured one, and it was far too high for a ferromagnetic iodide."}, "notes": ["These values belong to the calculated collinear order, which may well not be the real one, and another order would have others.", "The couplings are from the energies of collinear orders, with the relaxed crystal held. 10 runs were made, in cells of up to 24 atoms. The k-meshes have 30 to 36 points.", "The model leaves out anisotropy, which can hold a collinear order against a small gain.", "The Curie–Weiss temperature is much rougher than an ordering temperature, and can have the wrong sign where couplings compete.", "A coupling's neighbours are the number of such pairs that an atom of its first site has, on average.", "With the same couplings, quantum spins S would have mean-field and Curie–Weiss temperatures (S + 1)/S times as large as these classical ones.", "With a U the couplings and magnons may still be too strong. Classical spins order too low, which can hide that in the temperature.", "The remaining notes are on the crystal's structure and ground state.", "In our tests on five chlorides and bromides, the gap in r²SCAN with a U was up to 1.5 eV too narrow. We have tested no fluoride, whose gap may be several eV too narrow.", "r²SCAN+U can choose the wrong magnetic order, or give one to a crystal that really has none."], "caution": "Some of these results are doubtful; see the notes after them.", "structure": {"cell": {"a": 7.02, "b": 7.121, "c": 6.932}, "sites": [["Na", "2a", 0, 0, 0], ["Ca", "4l", 0, 0.5, 0.2503], ["V", "2d", 0, 0, 0.5], ["F", "4g", 0.3069, 0, 0], ["F", "4h", 0.2864, 0, 0.5], ["F", "8n", 0, 0.1841, 0.2964]], "relaxed_in": "r²SCAN+U (U = 1 eV on V)", "starting_structure": "a calculated one from the Alexandria database"}, "values": {"curie_temperature_K": null, "mean_field_temperature_K": null, "curie_weiss_temperature_K": 0.093, "model_keeps_the_order": false, "magnon_bandwidth_meV": null, "mean_spins_with_what_they_induce_μB": {"V": 2.0}, "chief_couplings": [{"pair": "V–V", "distance_Å": 5.0, "neighbours": 4, "J_meV": 0.01}, {"pair": "V–V", "distance_Å": 6.93, "neighbours": 2, "J_meV": 0.0}, {"pair": "V–V", "distance_Å": 7.02, "neighbours": 2, "J_meV": -0.01}, {"pair": "V–V", "distance_Å": 8.55, "neighbours": 8, "J_meV": 0.0}]}, "ground_state": {"method": "r²SCAN+U", "program": "dft", "energy_above_hull_meV_per_atom": 51, "magnetic_order": "ferromagnetic", "kind_of_order_is_decided_in_this_method": false}, "notes_on_the_results": {"notes": ["They are fitted to E = −Σ J e·e over pairs of unit vectors, so a positive J favours parallel spins. There are 4 couplings, out to 8.5 Å, which take in those of longer bonds. The fit has no separate term for one bond within that reach, at 7.12 Å, so its coupling is either missing or taken in by others. The fit misses the energies by 0.00 meV per spin, where those energies span 0.04 meV per spin.", "All of one atom's couplings add up to: V +0.02 meV.", "Cooled in UppASD, the model ends in a spiral or canted state, under 0.01 meV per spin below this order. That gain is 20.0% of the cooled state's energy. In that state the V–V pairs at 5.00 Å that are parallel in this order have a mean cosine of +0.57, and the V–V pairs at 7.02 Å that are parallel in this order have a mean cosine of −0.35.", "In a classical Monte Carlo (UppASD) the cooled state orders at 0.04 K, against 0.11 K in mean field. Since that state isn't the collinear order that was calculated, neither of its temperatures is given as a value. In one direction its order has next to no stiffness, since its layers or chains are hardly coupled or since couplings cancel, and a lone layer or chain of such spins never quite orders. So the Monte Carlo's figure is only an estimate: the temperature at which the order spreads across the finite sample that was simulated, or across one of its layers. Whether and where the real crystal orders would depend on its anisotropy and on quantum fluctuations, which are left out.", "The remaining notes are on the crystal's structure and ground state.", "The magnetic order is undecided, since the lowest states are too close to rank with confidence."]}, "run_times": {"this_property": ["r²SCAN+U single point, 10 runs (24 atoms, spin-polarised): from 25 s (36 k-points) to 39 s (30 k-points) on 4 vCPUs (Intel Xeon), summing to 5.5 min.", "UppASD, classical Heisenberg Monte Carlo temperature scan with the model's ground state (1 spin and 8 couplings per cell, supercells of some thousands of spins): 58 s on 16 vCPUs (AMD EPYC).", "Together these used 37 vCPU-minutes."]}}